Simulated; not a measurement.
{"formula": "CuV3(PO4)4", "space_group": "Pm", "property": "relaxed structure and formation energy", "method": {"name": "r²SCAN+U (U = 1 eV on V)", "program": "dft", "known_error": "On oxides and halides with a U in our tests, it missed measured formation enthalpies by 0.03 eV per atom and volumes by 1% on average. Its competing phases and elements may have used any of our builds. Put on one zero, their energies agreed within 0.13 meV per atom in nine of ten, but about one magnetic run in fifty ended in another state."}, "notes": ["A learned potential took the relaxation's first steps, and DFT finished it. No distortion of lower symmetry was looked for, except any that an order of spins or orbitals brings, so the crystal may be unstable against one.", "The hull is built from a list of measured and predicted phases of these elements, in the same method. Most of those were relaxed by a learned potential and then loosely by DFT, which in a few left the potential's cell as it was.", "The energies of the metals with a U, and of O₂, F₂ and Cl₂, each have a shift that is fitted to measured formation enthalpies.", "A label such as V1 counts that element's sites, in the structure's order.", "The formation energy is relative to fcc Cu, V's fitted energy, black P (measured enthalpies usually start from red P or else from white P, which lies higher) and O₂'s fitted energy.", "r²SCAN binds monovalent Cu in oxides too weakly against divalent Cu and the metal, by about 0.1 eV for each Cu atom in our test against measurement. So it makes Cu₂O unstable against CuO and Cu, though the real one is stable.", "r²SCAN+U can choose the wrong magnetic order, or give one to a crystal that really has none."], "caution": "Some of these results are doubtful; see the notes after them.", "structure": {"cell": {"a": 4.828, "b": 5.805, "c": 9.818, "beta": 91.42}, "sites": [["Cu", "1a", 0.0121, 0, 0.0007], ["V", "1a", 0.385, 0, 0.5199], ["V", "1b", 0.4734, 0.5, 0.0695], ["V", "1b", 0.8832, 0.5, 0.5561], ["P", "1a", 0.4907, 0, 0.1948], ["P", "1a", 0.8239, 0, 0.6955], ["P", "1b", 0.0287, 0.5, 0.8879], ["P", "1b", 0.3067, 0.5, 0.3803], ["O", "1a", 0.1294, 0, 0.6656], ["O", "1a", 0.1801, 0, 0.1733], ["O", "1a", 0.5649, 0, 0.3454], ["O", "1a", 0.7737, 0, 0.8461], ["O", "1b", 0.062, 0.5, 0.7353], ["O", "1b", 0.2393, 0.5, 0.2278], ["O", "1b", 0.6159, 0.5, 0.4071], ["O", "1b", 0.7226, 0.5, 0.9199], ["O", "2c", 0.1939, 0.3016, 0.9597], ["O", "2c", 0.1621, 0.2949, 0.4543], ["O", "2c", 0.626, 0.2152, 0.125], ["O", "2c", 0.6704, 0.2049, 0.6199]], "relaxed_in": "r²SCAN+U (U = 1 eV on V)", "before_relaxation": {"source": "a calculated one from the Materials Project", "space_group": "Pm", "cell": {"a": 4.915, "b": 5.913, "c": 9.985, "beta": 91.54}, "sites": [["Cu", "1a", 0, 0, 0], ["V", "1a", 0.3905, 0, 0.5188], ["V", "1b", 0.4533, 0.5, 0.07], ["V", "1b", 0.8881, 0.5, 0.5574], ["P", "1a", 0.4725, 0, 0.1918], ["P", "1a", 0.8322, 0, 0.6932], ["P", "1b", 0.0074, 0.5, 0.8901], ["P", "1b", 0.3152, 0.5, 0.3839], ["O", "1a", 0.1349, 0, 0.665], ["O", "1a", 0.1642, 0, 0.1728], ["O", "1a", 0.5537, 0, 0.3406], ["O", "1a", 0.7738, 0, 0.8411], ["O", "1b", 0.0512, 0.5, 0.7396], ["O", "1b", 0.2393, 0.5, 0.2341], ["O", "1b", 0.6223, 0.5, 0.4072], ["O", "1b", 0.7046, 0.5, 0.9199], ["O", "2c", 0.1716, 0.3041, 0.9626], ["O", "2c", 0.1731, 0.2975, 0.4585], ["O", "2c", 0.6028, 0.2128, 0.1218], ["O", "2c", 0.6798, 0.2023, 0.6171]]}}, "values": {"formation_energy_eV_per_atom": -2.359, "energy_above_hull_meV_per_atom": 38, "band_gap_eV": 0.3, "gap_is_direct": false, "least_direct_gap_eV": 0.51, "density_g_per_cm3": 3.6, "volume_Å3_per_atom": 11.46, "magnetic_order": "ferrimagnetic", "kind_of_order_is_decided_in_this_method": false, "net_moment_μB_per_formula_unit": 4.0, "dimensions_of_bonding": 3, "is_polar": true, "nearest_neighbours_Å": {"P–O": 1.5, "Cu–O": 1.86, "V–O": 1.89}, "neighbours": {"Cu": "6 O (4 at 1.86 to 2.00 and 2 at 2.58 Å)", "V1 and V3": "6 O at 1.91 to 2.11 Å [VO₆ octahedron, uneven bonds, angles 70 to 109°]", "V2": "6 O at 1.89 to 2.06 Å [VO₆ octahedron, angles 68 to 123°]", "P1, P2, P3 and P4": "4 O at 1.50 to 1.58 Å", "O1, O3, O5, O6, O7 and O8": "1 P at 1.51 to 1.52 Å and 1 V at 1.91 to 1.94 Å (P–O–V 132 to 147°)", "O2 and O4": "1 P at 1.50 to 1.51 Å and 1 Cu at 1.86 to 1.88 Å (P–O–Cu 122 to 133°)", "O9": "1 P at 1.56 Å, 1 Cu at 2.00 Å and 1 V at 2.06 Å", "O10 and O12": "1 P at 1.57 to 1.58 Å and 2 V at 2.05 to 2.11 Å", "O11": "1 P at 1.57 Å, 1 V at 1.89 Å (P–O–V 131°) and 1 Cu at 2.58 Å"}, "shortest_distances_of_other_pairs_Å": {"Cu–V": 3.71, "V–V": 3.78}, "lowest_mixture_of_other_formulas": [{"formula": "CuV2(P2O7)2", "space_group": "P2_1/c", "share_of_atoms": 0.438, "formation_energy_eV_per_atom": -2.378, "structure_is_by_analogy": true}, {"formula": "Cu(VO)2(PO4)2", "space_group": "P2_1/c", "share_of_atoms": 0.312, "formation_energy_eV_per_atom": -2.283, "structure_is_by_analogy": true}, {"formula": "VPO4", "space_group": "Cmcm", "share_of_atoms": 0.25, "formation_energy_eV_per_atom": -2.574, "structure_is_from": "the Materials Project"}], "energy_above_that_mixture_meV_per_atom": 38}, "notes_on_the_results": {"notes": ["Through its 6 O, Cu shares an edge with 1 P, and corners with 4 V and 4 P. Through their 6 O, V1 and V3 each share an edge with 1 P, and corners with 4 V (V–O–V 131°) and 4 P. Through its 6 O, V2 shares an edge with 1 P, and corners with 4 Cu and 4 P. Through its 4 O, each P shares edges with 0 to 1 Cu and 0 to 1 V, and corners with 0 to 2 Cu and 2 to 4 V.", "No other structure of this formula was found to lie lower.", "The magnetic order is undecided, since the lowest states are too close to rank with confidence.", "The gap depends on the order: in r²SCAN+U and on the same k-points, another state, with a net moment of 6.0 μB per formula unit, has a gap that is 0.08 eV wider.", "Occupations of the d shells' natural orbitals, out of 1 for each spin, with U = 1 eV on V: V1, majority 0.98, 0.97, 0.23, 0.21, 0.16 and minority 0.20, 0.17, 0.11, 0.08, 0.05; V2, majority 0.99, 0.31, 0.30, 0.26, 0.22 and minority 0.27, 0.26, 0.18, 0.15, 0.10; V3, majority 0.99, 0.98, 0.23, 0.20, 0.16 and minority 0.20, 0.17, 0.11, 0.07, 0.06.", "The electrons with a U may settle in several states, and this is the lowest that a search found in this cell.", "The band gap is indirect, from the zone-boundary point k = (0, 0.5, 0.5) to the zone-boundary point k = (0.5, 0.5, −0.5). Both edges of the gap belong to the majority spin. The least direct gap within one spin lies at the zone-boundary point k = (0, 0.5, 0.5). Here k is in the reciprocal axes of the conventional cell.", "The crystal has moments on Cu, which has no U, and in our tests on such compounds the gap in r²SCAN+U was typically a third of HSE06's."]}, "run_times": {"relaxation_and_ground_state": ["The learned potential PET-OMat, first guess at the structure, which DFT may not use (24 atoms): 16 s on 4 vCPUs (Intel Xeon).", "r²SCAN+U single point, 5 runs (24 atoms): from 19 s (24 k-points, spin-polarised, light settings) to 70 s (36 k-points, spin-polarised) on 4 vCPUs, summing to 3.2 min.", "r²SCAN+U single point, 42 runs (spin-polarised): from 11 s (24 atoms, 48 k-points, light settings) to 58 s (48 atoms, 84 k-points) on 16 vCPUs (AMD EPYC), summing to 17 min.", "r²SCAN+U search for the lowest filling of the orbitals, 2 runs (24 atoms, 12 k-points, spin-polarised, light settings): 34 s to 3.3 min each on 4 vCPUs.", "r²SCAN+U relaxation, 2 runs (24 atoms, 72 k-points, spin-polarised, 7 steps): 26 to 44 s each on 16 vCPUs (AMD EPYC).", "r²SCAN+U single point with band energies, 2 runs (24 atoms, 168 k-points, spin-polarised): 37 s (bands at 25 k-points) and 71 s (bands at 122 k-points) on 16 vCPUs (AMD EPYC).", "Together these used 5.9 vCPU-hours."]}}